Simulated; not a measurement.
{"formula": "Mg2FeSbO6", "space_group": "P2_1/m", "property": "Bader charges", "method": {"name": "r²SCAN+U (U = 2.5 eV on Fe), with Bader's analysis of the density", "program": "our DFT code", "known_error": "In our tests on over 100 crystals, our DFT code's and VASP's mean charges of an element differed by 0.01 e in the median, and by about 0.3 e at most, in perchlorates, where our DFT code's match a calculation with all the electrons."}, "notes": ["A Bader charge is not an oxidation state: in a salt it's usually smaller, and in an alloy it also counts how the atoms share the space.", "Our own script averages the atoms' charges, and gives any maximum of the density on a bond between two like atoms of a non-metal or metalloid to those atoms.", "The values leave out spin–orbit coupling.", "The remaining notes are on the crystal's structure and ground state.", "In our tests on oxides, the gap in r²SCAN with a U missed measured ones by 0.5 eV on average, and was about as often too wide as too narrow.", "r²SCAN+U can choose the wrong magnetic order, or give one to a crystal that really has none."], "caution": "The crystal's structure or ground state is in some doubt; see the notes after the results.", "structure": {"cell": {"a": 5.143, "b": 7.54, "c": 5.339, "beta": 90.61}, "sites": [["Mg", "2e", 0.0184, 0.25, 0.5701], ["Mg", "2e", 0.5068, 0.25, 0.0376], ["Fe", "2a", 0, 0, 0], ["Sb", "2d", 0.5, 0, 0.5], ["O", "2e", 0.6384, 0.25, 0.429], ["O", "2e", 0.8787, 0.25, 0.9313], ["O", "4f", 0.1829, 0.0691, 0.3226], ["O", "4f", 0.3283, 0.069, 0.8105]], "relaxed_in": "r²SCAN+U (U = 2.5 eV on Fe)", "starting_structure": "a calculated one from the Alexandria database"}, "values": {"mean_charges_e": {"Mg": 1.77, "Fe": 1.95, "Sb": 3.05, "O": -1.42}, "mean_basin_volumes_Å3": {"Mg": 5.0, "Fe": 7.5, "Sb": 8.7, "O": 12.9}}, "ground_state": {"method": "r²SCAN+U", "program": "our DFT code", "energy_above_hull_meV_per_atom": 87, "magnetic_order": "antiferromagnetic"}, "notes_on_the_results": {"notes": ["The remaining notes are on the crystal's structure and ground state.", "Another structure of this formula, one from Alexandria in space group R3, lies 71 meV per atom below the crystal."]}, "run_times": {"this_property": ["Our DFT code, r²SCAN+U single point with Bader charges (40 atoms, 96 k-points, spin-polarised): 43 s on 16 vCPUs (AMD EPYC)."]}}